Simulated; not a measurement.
{"formula": "V5W5Si6", "space_group": "Cm", "property": "plasma frequency and Fermi velocity", "method": {"name": "r²SCAN", "program": "The DFT code and BoltzTraP2 26.3.1", "known_error": "In our tests on 28 metals, its plasma frequencies missed the measured ones by 13% in the median and were mostly too high, most of all in the magnets Fe and FeSn, at 1.7 and 2.6 times the measured."}, "notes": ["BoltzTraP2 interpolated the bands from 2130 irreducible k-points. The sums over the Fermi surface are at 300 K, without spin–orbit coupling. The plasma frequency is Drude's, unscreened. All electrons are taken to have one mean free path λ, which isn't calculated. Correlations that make electrons heavier are left out.", "The remaining notes are on the crystal's structure and ground state.", "The crystal lies 41 meV per atom above another structure of this formula, one from Alexandria in space group Amm2."], "structure": {"cell": {"a": 13.353, "b": 4.903, "c": 9.426, "beta": 134.8}, "sites": [["V", "2a", 0, 0, 0], ["V", "2a", 0.0515, 0, 0.5499], ["V", "2a", 0.3495, 0, 0.6961], ["V", "2a", 0.4982, 0, 0.143], ["V", "2a", 0.5507, 0, 0.6965], ["W", "2a", 0.1995, 0, 0.995], ["W", "2a", 0.7007, 0, 0.548], ["W", "2a", 0.8497, 0, 0.1449], ["W", "4b", 0.2754, 0.2499, 0.3477], ["Si", "2a", 0.1068, 0, 0.3489], ["Si", "2a", 0.4464, 0, 0.3501], ["Si", "2a", 0.6003, 0, 0.0045], ["Si", "2a", 0.9455, 0, 0.6859], ["Si", "4b", 0.276, 0.2481, 0.8449]], "relaxed_in": "r²SCAN", "starting_structure": "a calculated one from the Materials Project"}, "values": {"plasma_frequency_eV": 2.28, "rms_fermi_velocity_1e5_m_per_s": 2.11, "resistivity_times_mean_free_path_1e-16_ohm_m2": 21.6, "lowest_plasma_frequency_eV": 2.2, "highest_plasma_frequency_eV": 2.37, "resistivity_times_mean_free_path_along_best_axis_1e-16_ohm_m2": 19.0, "resistivity_times_mean_free_path_along_worst_axis_1e-16_ohm_m2": 23.3}, "ground_state": {"method": "r²SCAN", "program": "dft", "energy_above_hull_meV_per_atom": 41, "magnetic_order": "none"}, "notes_on_the_results": {"notes": ["The plasma frequency is 2.37 eV along b, 2.28 at 5° from c and 2.20 at 5° from the normal to the bc plane, with a root mean square of 2.28. On their own k-mesh, these sums have 0.61 states per eV and atom at the Fermi level.", "The resistivity times λ is 19.0 × 10⁻¹⁶ Ω m² along b, 22.9 at 16° from c and 23.3 at 16° from the normal to the bc plane, with a harmonic mean of 21.6."]}, "run_times": {"this_property": ["r²SCAN single point with band energies, 8 runs (16 atoms, 225 k-points): from 16 s (bands at 104 k-points) to 68 s (bands at 320 k-points) on 16 vCPUs, summing to 6.1 min.", "BoltzTraP2, band interpolation and Boltzmann transport, 4 runs (16 atoms): from 4 s (9 bands, 275 irreducible k-points) to 23 s (9 bands, 2,130 irreducible k-points) on 4 vCPUs, summing to 37 s.", "Together these used 1.7 vCPU-hours."]}}